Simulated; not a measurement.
{"formula": "Hf4Ru5Al", "space_group": "P4/mmm", "property": "Mössbauer parameters", "of": {"nucleus": "99Ru"}, "method": {"name": "r²SCAN", "program": "dft", "known_error": "In our tests its isomer shifts missed 11 measured ones by 0.06 mm/s on average, of a range of 1.9."}, "notes": ["The parameters are for atoms at rest. Velocities are for the γ ray of 89.4 keV. The coupling is eQVzz, for the excited level's tabulated quadrupole moment Q of +231 mb (Stone, IAEA, INDC(NDS)-0833, 2021). A site's number counts its element's sites in the structure's order.", "The isomer shift is against Ru metal, from the density at the nucleus by a straight line that is fitted to the measured shifts of 11 sites. Four of those are complex ions, which we calculated in salts of our own choice. We haven't compared this nucleus's calculated couplings with measured ones.", "Spin–orbit coupling is left out, which can move the gradients at and beside Hf. In our tests it moved some heavy elements' by next to nothing, and Bi's in Bi₂Se₃ by over half."], "structure": {"cell": {"a": 3.201, "c": 15.795}, "sites": [["Hf", "2g", 0, 0, 0.1036], ["Hf", "2g", 0, 0, 0.3106], ["Ru", "1c", 0.5, 0.5, 0], ["Ru", "2h", 0.5, 0.5, 0.2039], ["Ru", "2h", 0.5, 0.5, 0.4083], ["Al", "1b", 0, 0, 0.5]], "relaxed_in": "r²SCAN", "starting_structure": "a calculated one from the Open Quantum Materials Database"}, "values": {"sites": {"Ru1": {"isomer_shift_mm_per_s": -0.09, "quadrupole_coupling_mm_per_s": 0.0, "Vzz_1e21_V_per_m2": 0.022, "asymmetry": 0, "Vzz_axis": "along c"}, "Ru2": {"isomer_shift_mm_per_s": -0.08, "quadrupole_coupling_mm_per_s": 0.05, "Vzz_1e21_V_per_m2": 0.61, "asymmetry": 0, "Vzz_axis": "along c"}, "Ru3": {"isomer_shift_mm_per_s": -0.31, "quadrupole_coupling_mm_per_s": -0.46, "Vzz_1e21_V_per_m2": -5.94, "asymmetry": 0, "Vzz_axis": "along c (towards a neighbouring Ru)"}}, "mean_isomer_shift_mm_per_s": -0.17}, "ground_state": {"method": "r²SCAN", "program": "dft", "energy_above_hull_meV_per_atom": 10, "magnetic_order": "none"}, "notes_on_the_results": {"notes": ["At Ru2, a coarser mesh of k-points changes the quadrupole coupling by 0.01 mm/s.", "By Löwdin's projections, Ru1's d orbitals hold 7.43 electrons, and dxy + dx²−y² − (dxz + dyz)/2 − dz² is +0.01, with z along the axis of Vzz; Ru2's d orbitals hold 7.41 electrons, and dxy + dx²−y² − (dxz + dyz)/2 − dz² is +0.01, with z along the axis of Vzz; Ru3's d orbitals hold 7.51 electrons, and dxy + dx²−y² − (dxz + dyz)/2 − dz² is −0.08, with z along the axis of Vzz. These counts move charge from anions to cations, so they compare only between sites with like neighbours, and to about 0.03 electron. A positive imbalance makes Vzz more positive, but uneven p orbitals, which aren't counted, often outweigh it."]}, "run_times": {"this_property": ["r²SCAN single point with electric field gradients (10 atoms, 2,592 k-points): 24 s on 16 vCPUs (AMD EPYC).", "r²SCAN single point with electric field gradients (10 atoms, 1,176 k-points): 41 s on 4 vCPUs (AMD EPYC).", "r²SCAN single point (10 atoms, 512 k-points): 34 s on 4 vCPUs (AMD EPYC).", "Together these used 11 vCPU-minutes."]}}